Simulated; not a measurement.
{"formula": "La8RhIrPt2", "space_group": "P2/m", "property": "orbital make-up of the electronic states", "method": {"name": "r²SCAN, with Löwdin's projections of the states", "program": "our DFT code", "known_error": "In our tests on 61 crystals, our DFT code and VASP agreed within 0.05 eV on a centre and 1 point on a share nine times in ten, but another choice of orbitals often changes a share by 10 to 60% of itself, and typically moves a centre by 0.1 eV, or by 0.3 for an early metal's d and 0.7 for a metal's p."}, "notes": ["Our DFT code projects the states on free atoms' orbitals, made orthogonal by Löwdin's method, and our own script averages over energy, so counts and shares are approximate.", "A shell's centre is the mean energy of the middle 80% of its filled states, over all its element's atoms, and its marks are the means around their 10% and 90% points. Its count includes its share of the bonds, so a formally empty shell has one too.", "Energies are from the Fermi level, and states are counted down to −12 eV, or −17 for La 5d. A shell may have gaps between its marks, so its centre is a mean and needn't be a level. Weight in a distant band can pull a mark far out, and the centre too.", "Densities of states are of both spins, and are converged to about 5%, except beside narrow peaks and in dips. Those at the Fermi level are averaged over about 0.1 eV, so beside a steep edge they take in its tail.", "The rest of the states lies in shells that aren't named, such as most elements' outer s, or in no orbital, as between the atoms. Most metals' empty p shells aren't projected on, so their neighbours' counts and shares take in part of that weight.", "The d shell of La is wide enough to take in part of the neighbours' states, so its weight in the filled states and at the Fermi level can be too high.", "The f shell of La is empty in the free atom, so its count is mixed in from other states, and its weight in the filled states and at the Fermi level depends much on the projection.", "These states are calculated without spin–orbit coupling, which would split Ir 5d and Pt 5d."], "structure": {"cell": {"a": 6.531, "b": 8.722, "c": 6.998, "beta": 91.87}, "sites": [["La", "2m", 0.3779, 0, 0.2502], ["La", "2n", 0.3753, 0.5, 0.2505], ["La", "4o", 0.13, 0.2501, 0.7711], ["Rh", "1a", 0, 0, 0], ["Ir", "1b", 0, 0.5, 0], ["Pt", "2l", 0.5, 0.2496, 0.5]], "relaxed_in": "r²SCAN", "starting_structure": "a calculated one from the Alexandria database"}, "values": {"filled_shells": {"La 5d": {"electrons_per_atom": 2.1, "centre_eV": -1.93, "lower_mark_eV": -4.1, "upper_mark_eV": -0.2}, "La 4f": {"electrons_per_atom": 0.2, "centre_eV": -2.35, "lower_mark_eV": -4.0, "upper_mark_eV": -0.2}, "Rh 4d": {"electrons_per_atom": 8.3, "centre_eV": -2.87, "lower_mark_eV": -3.3, "upper_mark_eV": -2.5}, "Ir 5d": {"electrons_per_atom": 7.9, "centre_eV": -2.98, "lower_mark_eV": -3.5, "upper_mark_eV": -2.5}, "Pt 5d": {"electrons_per_atom": 8.8, "centre_eV": -3.93, "lower_mark_eV": -4.3, "upper_mark_eV": -3.4}}, "states_at_the_fermi_level_per_eV_per_atom": 0.76, "mean_states_per_eV_per_atom_in_ranges_from_the_fermi_level": {"−1.5 to 0 eV": 0.72, "−0.3 to 0 eV": 0.84, "0 to 0.3 eV": 0.82, "0 to 1.5 eV": 1.45}, "shares_at_the_fermi_level_percent": {"La 5d": 73, "La 4f": 7, "Pt 5d": 2, "Rh 4d": 1, "Ir 5d": 1, "the rest": 16}, "states_at_the_fermi_level_per_eV_per_atom_of_its_element": {"La 5d": 0.83, "La 4f": 0.082, "Rh 4d": 0.11, "Ir 5d": 0.096, "Pt 5d": 0.081}}, "ground_state": {"method": "r²SCAN", "program": "our DFT code", "energy_above_hull_meV_per_atom": 52, "magnetic_order": "none"}, "notes_on_the_results": {"notes": ["Within 1.5 eV of the Fermi level the density of states, per eV and atom and averaged over about 0.1 eV, is highest (2.06) at the upper end of that range. Within 1.5 eV of the Fermi level it is lowest (0.41) at −0.80 eV."]}, "run_times": {"this_property": ["Our DFT code, r²SCAN single point with density of states (12 atoms, 120 k-points, 800-point k-mesh for the density of states): 72 s on 16 vCPUs (AMD EPYC)."]}}